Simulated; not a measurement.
{"formula": "Ba4RhSn", "space_group": "C2/c", "property": "magnetic ground state among collinear orders", "method": {"name": "r²SCAN", "program": "dft", "known_error": "On metals with no moment on V to Ni or in an f shell in our tests, it told rightly whether a magnet has a net moment or is an antiferromagnet in 4 of 7, gave moments to 7 of 18 that have no magnetic order, and made weak magnets' moments several times too large. Its competing phases and elements may have used any of our builds. Put on one zero, their energies agreed within 0.13 meV per atom in nine of ten, but about one magnetic run in fifty ended in another state."}, "notes": ["The moments are spins alone, and a site's is that within a sphere whose radius is about 0.4 of its atom's shortest bond.", "A label such as Ba1 counts that element's sites, in the structure's order.", "The values with spin–orbit coupling rest on a further run, with no atom moved and the spins started along c. All the others leave it out.", "The polarisation is averaged over about 0.1 eV."], "caution": "Some of these results are doubtful; see the notes after them.", "values": {"magnetic_order": "ferromagnetic", "kind_of_order_is_decided_in_this_method": false, "net_moment_μB_per_formula_unit": 0.88, "magnetisation_T": 0.042, "site_moments_μB": {"Ba1": 0.05, "Ba2": 0.04, "Sn": 0.03}, "spin_polarisation_at_fermi_level_percent": 17, "with_spin_orbit": {"net_spin_moment_μB_per_formula_unit": 0.9}, "without_it_on_the_same_k_points": {"net_spin_moment_μB_per_formula_unit": 0.9}, "list_of_orders": [{"order": "parallel spins", "energy_meV_per_magnetic_atom": 0}, {"order": "no moments", "energy_meV_per_magnetic_atom": 14.9}]}, "structure": {"cell": {"a": 10.266, "b": 14.934, "c": 7.231, "beta": 119.18}, "sites": [["Ba", "8f", 0.1131, 0.166, 0.0756], ["Ba", "8f", 0.212, 0.4326, 0.3135], ["Rh", "4e", 0, 0.998, 0.25], ["Sn", "4e", 0, 0.6328, 0.25]], "relaxed_in": "r²SCAN", "starting_structure": "a calculated one from the Alexandria database"}, "ground_state": {"method": "r²SCAN", "program": "dft", "energy_above_hull_meV_per_atom": 61}, "notes_on_the_results": {"notes": ["By their coarse meshes of k-points, the list's energies can be several meV off.", "The magnetic order is undecided, since a rougher run with opposed spins, which are slight within the atomic spheres, ended near or below parallel spins and wasn't followed up. The values are for the lowest of the other states. DFT often gives a metal weak moments that the real one lacks, so this one's may not be real.", "No state is clearly lower than this one, of those found from seven collinear starts. The list's distances and energies, per Ba or Sn atom, are from rougher runs with fewer k-points, on the structure relaxed from parallel spins. With the two compared states relaxed and with the full k-points, the best other state lies 13.9 meV per Ba or Sn atom higher. Most of the moment lies outside the spheres of the atoms that count as magnetic, so these energies aren't couplings between those atoms' spins. One rougher run, whose opposed spins are slight within the atomic spheres, ended 1.4 meV per Ba or Sn atom above parallel spins, and isn't counted among the other states. So parallel spins may lead by less or not at all."]}}